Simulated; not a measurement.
{"formula": "AuZn2", "space_group": "Pnma", "property": "electric field gradients and quadrupole couplings", "method": {"name": "r²SCAN", "program": "dft", "known_error": "These runs use's own PAW data, which differ from the ground state's."}, "notes": ["The gradients are for atoms at rest. Vzz is the tensor's principal value of largest size. A coupling is the size of eQVzz/h, for the isotope's tabulated quadrupole moment Q (Stone, IAEA, INDC(NDS)-0833, 2021). A site's number counts its element's sites in the structure's order.", "Spin–orbit coupling is left out, which can move the gradients at and beside Au. In our tests it moved some heavy elements' by next to nothing, and Bi's in Bi₂Se₃ by over half."], "caution": "Some of these results are doubtful; see the notes after them.", "values": {"sites": {"Au": {"Vzz_1e21_V_per_m2": 8.24, "asymmetry": 0.16, "Vzz_axis": "at 39° to its shortest bond (to Zn)", "isotope": "197Au", "quadrupole_coupling_size_MHz": 109, "highest_NQR_line_MHz": 54.7}, "Zn1": {"Vzz_1e21_V_per_m2": -2.58, "asymmetry": 0.75, "isotope": "67Zn", "quadrupole_coupling_size_MHz": 7.6, "highest_NQR_line_MHz": 2.09}, "Zn2": {"Vzz_1e21_V_per_m2": 3.29, "asymmetry": 0.14, "isotope": "67Zn", "quadrupole_coupling_size_MHz": 9.7, "highest_NQR_line_MHz": 2.9}}}, "structure": {"cell": {"a": 5.23, "b": 4.254, "c": 8.344}, "sites": [["Au", "4c", 0.2169, 0.25, 0.1537], ["Zn", "4c", 0.1085, 0.25, 0.8273], ["Zn", "4c", 0.1779, 0.25, 0.4771]], "relaxed_in": "r²SCAN", "starting_structure": "a calculated one from the Alexandria database"}, "ground_state": {"method": "r²SCAN", "program": "dft", "energy_above_hull_meV_per_atom": 0, "magnetic_order": "none"}, "notes_on_the_results": {"notes": ["At Au, a coarser mesh of k-points changes the gradient by 6%.", "By Löwdin's projections in the DFT code, Au's d orbitals hold 9.77 electrons, and dxy + dx²−y² − (dxz + dyz)/2 − dz² is −0.02, with z along the axis of Vzz. These counts move charge from anions to cations, so they compare only between sites with like neighbours, and to about 0.03 electron. A positive imbalance makes Vzz more positive, but uneven p orbitals, which aren't counted, often outweigh it.", "The gradient at Au is less sure than the known error says. Those of linear gold(I) were 11 to 38% too small, and those of square-planar gold(III) up to 1.9 mm/s off, most of all where the measured one is near zero.", "At Zn1 and Zn2, a coarser mesh of k-points may change the gradient by up to a quarter, or by 0.04 × 10²¹ V/m² where it is small."]}, "run_times": {"this_property": ["r²SCAN single point with electric field gradients (12 atoms, 990 k-points): 2.0 min on 4 vCPUs (Intel Xeon).", "r²SCAN single point with electric field gradients on a coarser k-mesh as a check (12 atoms, 480 k-points): 21 s on 4 vCPUs (Intel Xeon).", "r²SCAN single point (12 atoms, 480 k-points): 66 s on 4 vCPUs (Intel Xeon).", "Together these used 14 vCPU-minutes."]}}